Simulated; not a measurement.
{"formula": "Sr4V2O4(Se2O5)(SeO3)4", "space_group": "Fdd2", "property": "an insulator's quasiparticle gap, with spin–orbit coupling", "method": {"name": "G₀W₀ with spin–orbit coupling, starting from the crystal as relaxed in r²SCAN", "program": "dft", "run_in": "G₀W₀ with spin–orbit coupling", "as_run": ["G₀W₀ from r²SCAN, by the DFT code, on the structure that r²SCAN relaxed in the DFT code, with the screening's full dependence on frequency and without phonons. Each band edge is then moved as spin–orbit coupling moves it in r²SCAN."], "by_quantity": ["band gap, least direct gap: G₀W₀ from r²SCAN, plus r²SCAN's shift by spin–orbit coupling"], "in_general": "One step of many-body perturbation theory corrects the band edges, usually r²SCAN's. With elements beyond Ni, each then moves as spin–orbit coupling moves it in r²SCAN. Excitons and phonons are left out. On 23 heavy-atom crystals it missed measured gaps by 0.2 eV on average and 0.9 at worst, mostly too wide. Beyond those, CsF's was 0.8 too narrow. Those tests extrapolated the basis, where this calculation takes the DFT code's correction for it, and their errors needn't hold where compact d or f levels form a band edge. The DFT code calculates the quasiparticle levels, and r²SCAN's with and without the coupling. Our own scripts extrapolate the first in k-points, apply the DFT code's correction for the incomplete basis, interpolate them onto the crystal's denser bands, and add the coupling's effect.", "caveats": ["No parameter was fitted to measurement, but r²SCAN is G₀W₀'s usual start here because it came nearest to measured gaps in tests, which may have included this crystal."]}, "notes": ["G₀W₀ from r²SCAN, by the DFT code, on the structure that r²SCAN relaxed in the DFT code, with the screening's full dependence on frequency and without phonons. Each band edge is then moved as spin–orbit coupling moves it in r²SCAN."], "caution": "Some of these results are doubtful; see the notes after them.", "values": {"band_gap_by_G₀W₀_plus_r²SCAN's_shift_by_spin–orbit_coupling_in_eV": 5.08, "least_direct_gap_by_G₀W₀_plus_r²SCAN's_shift_by_spin–orbit_coupling_in_eV": 5.08, "excess_of_the_least_direct_gap_over_the_band_gap_by_G₀W₀_plus_r²SCAN's_shift_by_spin–orbit_coupling_in_eV": 0}, "structure": {"cell": {"a": 12.15, "b": 25.342, "c": 12.896}, "sites": [["Sr", "16b", 0.1076, 0.2142, 0], ["Sr", "16b", 0.1209, 0.3775, 0.9769], ["V", "16b", 0.1072, 0.1303, 0.2554], ["Se", "16b", 0.0992, 0.0617, 0.9579], ["Se", "16b", 0.1082, 0.4497, 0.7235], ["Se", "16b", 0.1233, 0.0235, 0.507], ["O", "8a", 0, 0, 0.44], ["O", "16b", 0.0156, 0.4236, 0.5312], ["O", "16b", 0.0339, 0.4056, 0.7978], ["O", "16b", 0.0388, 0.2131, 0.5551], ["O", "16b", 0.0474, 0.0524, 0.8367], ["O", "16b", 0.0585, 0.165, 0.1596], ["O", "16b", 0.0696, 0.0504, 0.6146], ["O", "16b", 0.0703, 0.1546, 0.3978], ["O", "16b", 0.0768, 0.2166, 0.802], ["O", "16b", 0.0808, 0.3279, 0.46], ["O", "16b", 0.0871, 0.3706, 0.1891]], "relaxed_in": "r²SCAN", "starting_structure": "a measured one from the Crystallography Open Database"}, "notes_on_the_results": {"notes": ["Band gap in G₀W₀, with spin–orbit coupling: 5.08 eV, direct, at Γ. Other k-points, in another valley or along a flat band, lie so near an edge in energy that whether the gap is direct is too close to tell. Taken at face value, the conduction band is about as high at the zone-boundary point k = (0.5, 0.5, 0.5) as at Γ. Here k is in the reciprocal axes of the conventional cell. Without the coupling the band gap is 5.09 eV. The steps and the error that follow are of that gap.", "In r²SCAN, G₀W₀'s two edge states lie 3.00 eV apart. With bare exact exchange in place of r²SCAN's exchange and correlation they would lie 14.3 eV apart, so screening takes back 9.3 eV. The quasiparticles' weights Z are 0.78 at the top and 0.74 at the bottom.", "Convergence: 8 k-points, with the screening and the empty bands cut off at 100 eV, give an unconverged 5.31 eV between the final edge states. Extrapolating the mesh, from 3 and 8 points, changes that by 0.00 eV. The DFT code's own correction for the incomplete basis, taken from two further runs on that finer mesh, one without it and one with it and with the program's own choice of bands and screening cutoff, changes those states' separation by −0.22 eV. The numerical error is about ±0.25 eV, mostly from the basis. That error's share from the basis isn't measured for this crystal, but is taken as 40% of the correction, and at least 0.25 eV.", "The compact d levels of V converge very slowly with the basis in GW, so where they form a band edge, the gap rests on the DFT code's correction for that basis, and may be off by a few tenths of an eV. But its accuracy isn't established for V, where the error may be larger."], "on_the_method": {"caveats": ["The compact d levels of V converge very slowly with the basis in GW, so where they form a band edge, the gap rests on the DFT code's correction for that basis, and may be off by a few tenths of an eV. But its accuracy isn't established for V, where the error may be larger.", "The numerical error is about ±0.25 eV, mostly from the basis. That error's share from the basis isn't measured for this crystal, but is taken as 40% of the correction, and at least 0.25 eV."], "uncertainty_of_the_calculation": {"band gap": "0.25 eV"}}}, "run_times": {"this_calculation": ["G₀W₀@r²SCAN quasiparticle energies with their ground state, 2 runs (66 atoms, 2,542 bands, 100 eV screening cutoff): 1.8 min (2×2×2 k-mesh) and 2.1 min (3 k-points) on 60 vCPUs (AMD EPYC).", "G₀W₀@r²SCAN quasiparticle energies without the basis correction, with their ground state (66 atoms, 2×2×2 k-mesh, 2,542 bands, 100 eV screening cutoff): 6.8 min on 60 vCPUs (Intel Xeon).", "G₀W₀@r²SCAN quasiparticle energies with the basis correction, with their ground state (66 atoms, 2×2×2 k-mesh, 1,566 bands, 101 eV screening cutoff): 5.9 min on 60 vCPUs (Intel Xeon).", "r²SCAN single point with band energies, 2 runs (66 atoms, 9 k-points, bands at 1 k-point): 17 to 36 s each on 16 vCPUs.", "r²SCAN+SOC single point with band energies (66 atoms, 9 k-points, with a search for the band edges over many further k-points): 2.7 min on 16 vCPUs (AMD EPYC).", "Together these used 18 vCPU-hours."]}}